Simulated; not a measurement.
{"formula": "BaZn3ScGaO7", "space_group": "P6_3mc", "property": "elastic stiffness", "method": {"name": "r²SCAN, from the stresses under small strains with the atoms relaxed, at 0 K", "program": "dft", "known_error": "In our tests of r²SCAN on semiconductors and insulators without moments, the bulk modulus was typically 6% from the measured one (167 crystals), and the shear modulus 4%, mostly too high (57)."}, "notes": ["The remaining notes are on the crystal's structure and ground state.", "The gap in r²SCAN is typically 20 to 30% too narrow, by our tests."], "caution": "Some of these results are doubtful; see the notes after them.", "structure": {"cell": {"a": 6.202, "c": 10.073}, "sites": [["Ba", "2b", "1/3", "2/3", 0], ["Zn", "6c", 0.1728, 0.8272, 0.3207], ["Sc", "2b", "1/3", "2/3", 0.6404], ["Ga", "2a", 0, 0, 0.0717], ["O", "2a", 0, 0, 0.2556], ["O", "6c", 0.1643, 0.8357, 0.5156], ["O", "6c", 0.4916, 0.5084, 0.757]], "relaxed_in": "r²SCAN", "starting_structure": "a calculated one from the Materials Project"}, "values": {"bulk_modulus_GPa": null, "shear_modulus_GPa": null, "young_modulus_GPa": null, "poisson_ratio": null, "elastically_stable": null, "elastic_constants_GPa": null, "density_g_per_cm3": 5.54}, "ground_state": {"method": "r²SCAN", "program": "dft", "energy_above_hull_meV_per_atom": 0, "magnetic_order": "none"}, "notes_on_the_results": {"notes": ["A strain of about 1% moves atoms by up to 0.19 Å, too far for the stresses to be taken as linear in it, so there are no reliable elastic constants. The crystal is very soft along that motion, or unstable. Atoms of the site O3, counting that element's sites in the structure's order, move furthest, one of them roughly along [1−11], under the strain ε₁ = −0.2%, ε₂ = −0.8%, ε₄ = −0.8%, ε₅ = +1.3%, ε₆ = −0.9% (x along a and y in the plane of a and b).", "A linear fit to the stresses all the same gives, in GPa, C₁₁ = 198, C₁₂ = 123, C₁₃ = 89.8, C₃₃ = 218, C₄₄ = 46.5 (atoms relaxed under strains of about 1%, x along a and y in the plane of a and b). Hill's mean of those gives a bulk modulus of 135 GPa and a shear modulus of 46.1 GPa. These numbers may be far off, and don't count as results."]}, "run_times": {"this_property": ["r²SCAN relaxation in a fixed cell for the elastic constants, 2 runs (26 atoms, 75 k-points, 6 steps): 39 to 72 s each on 4 vCPUs.", "r²SCAN relaxation in a fixed cell for the elastic constants, 2 runs (26 atoms, 75 k-points): 31 s (6 steps) and 38 s (7 steps) on 16 vCPUs (AMD EPYC).", "Together these used 26 vCPU-minutes."]}}